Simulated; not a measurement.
{"formula": "Co2Pt", "space_group": "I4/mmm", "property": "Bader charges", "method": {"name": "r²SCAN, with Bader's analysis of the density", "program": "our DFT code", "known_error": "In our tests on over 100 crystals, our DFT code's and VASP's mean charges of an element differed by 0.01 e in the median, and by about 0.3 e at most, in perchlorates, where our DFT code's match a calculation with all the electrons."}, "notes": ["A Bader charge is not an oxidation state: in a salt it's usually smaller, and in an alloy it also counts how the atoms share the space.", "Our own script averages the atoms' charges, and gives any maximum of the density on a bond between two like atoms of a non-metal or metalloid to those atoms.", "Electrons between the atoms, as in an electride, count as an atom's unless the density has a maximum there.", "The values leave out spin–orbit coupling.", "The remaining notes are on the crystal's structure and ground state.", "r²SCAN puts the magnetic metals Cr, Fe and Co too low in energy beside many of their compounds, so one that has been made can seem unstable, most of all where that element is among its competing phases.", "r²SCAN can give a metal moments that are too large, or that the real one lacks, and can choose the wrong order."], "structure": {"cell": {"a": 2.654, "c": 10.601}, "sites": [["Co", "4e", 0, 0, 0.3232], ["Pt", "2a", 0, 0, 0]], "relaxed_in": "r²SCAN", "starting_structure": "a calculated one from the Alexandria database"}, "values": {"mean_charges_e": {"Co": 0.27, "Pt": -0.54}, "mean_basin_volumes_Å3": {"Co": 10.5, "Pt": 16.3}}, "ground_state": {"method": "r²SCAN", "program": "our DFT code", "energy_above_hull_meV_per_atom": 69, "magnetic_order": "ferromagnetic"}, "notes_on_the_results": {"notes": ["The remaining notes are on the crystal's structure and ground state.", "Another structure of this formula, one from Alexandria in space group Pnma, lies 29 meV per atom below the crystal."]}, "run_times": {"this_property": ["Our DFT code, r²SCAN single point with Bader charges (3 atoms, 6,561 k-points, spin-polarised): 59 s on 4 vCPUs (Intel Xeon)."]}}